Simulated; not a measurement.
{"formula": "Sc2O3", "space_group": "Ia-3", "property": "point defect", "of": {"defect": "interstitial Na"}, "method": {"name": "DD-RSH-CAM supercell at one k-point, with the atoms relaxed from where r²SCAN left them after a search in PBEsol, and corrected for its size, with r²SCAN's changes of energy in a larger supercell of 160 atoms", "program": "VASP 6.6.1, with our DFT code for the band gap and the permittivities, and pydefect 0.10.1 for the correction", "known_error": "This sort of defect wasn't checked systematically, but donors' levels deeper than 0.1 eV were 0.4 eV from measured ones on average, and anion vacancies' 0.2 eV; those tests had no larger supercell and no relaxation in the hybrid. This method failed a later check on impurities of many sorts, though it would have passed without the cases in Ge. It missed 6 of 24 measured levels, and we allowed at most a fifth. With each missed one put at a band edge, it was off by 19% of the gap on average, and a guess of mid-gap by 28%. That leaves out 82 more, which it hadn't settled or hadn't been run for. Of the 17 in hosts other than Ge it missed 3, and was off by 14%, against that guess's 25%."}, "notes": ["Only its likeliest places were calculated, so a lower one may have been missed. Only the nearest neighbours are listed, so longer bonds may be left out.", "In our tests on nine oxides of Zn, Cd or main-group metals, DD-RSH-CAM's gap was always wider than the measured one, by 0.7 eV on average. So this gap may be too wide, and levels may lie nearer one edge or both than is given.", "The remaining notes are on the crystal's structure and ground state.", "The gap in r²SCAN is typically 20 to 30% too narrow, by our tests."], "caution": "Some of these results are doubtful; see the notes after them.", "values": {"host_band_gap_eV": 7.29, "stable_charges": [1, 0], "further_charges_may_be_stable": true, "transition_levels": [{"charges": "+1/0", "above_valence_band_eV": 6.11, "below_conduction_band_eV": 1.17}], "capture_of_a_carrier": {"charge_before": 0, "captures": "hole", "zero_phonon_line_eV": 6.11, "relaxation_energy_eV": 1.23, "mean_phonon_energy_meV": 62, "huang_rhys_factor": 19.8, "classical_barrier_to_nonradiative_capture_eV": 4.82, "emission_peak_if_radiative_eV": 4.88, "emission_width_at_300_K_eV": 0.71}}, "structure": {"cell": {"a": 9.836}, "sites": [["Sc", "8a", 0, 0, 0], ["Sc", "24d", 0.2859, 0, 0.25], ["O", "48e", 0.0955, 0.1415, 0.6312]], "relaxed_in": "r²SCAN", "starting_structure": "a measured one from the Crystallography Open Database"}, "ground_state": {"method": "r²SCAN", "program": "our DFT code", "energy_above_hull_meV_per_atom": 0, "magnetic_order": "none"}, "notes_on_the_results": {"notes": ["Charges from +1 to −3 were calculated, in a supercell of 80 atoms whose images lie 9.8 Å apart. There, at one mean-value k-point, away from Γ, VASP relaxed 13 defect structures with PBEsol, and then, with r²SCAN, the best at each charge that the defect held. A relaxation stops, often at its first step in the second functional, once it is predicted to gain under 4 meV more in the first or 8 meV in the second, and that gain is counted. One that runs out of steps may have up to 50 meV left. The size correction (after Kumagai and Oba) uses a static permittivity of 15.6.", "VASP then relaxed the perfect cell and five of the defect's structures in DD-RSH-CAM, on the same lattice. The perfect cell's atoms moved by up to 0.02 Å, which gained 0.05 eV, and the defect's structures were given the same moves beforehand. The valence-band top is the perfect cell's highest level, moved by r²SCAN's step from its k-point to the true top. The gap of 7.29 eV is DD-RSH-CAM's by our DFT code on r²SCAN's structure, plus the 0.05 eV by which relaxing widened it at the cell's k-point. DD-RSH-CAM's share of exact exchange falls from 100% at short range to 24% at long range, which is the inverse of the crystal's electronic permittivity, and is half way between at 0.3 Å.", "The study in r²SCAN has these doubts. A charge more negative than 0 would be unusual for this defect, and isn't counted. Whether a charge more negative than 0 is stable isn't known, since that turns on an energy that this method can't give. The hybrid started only from its structures, so a level beside a charge of −1 isn't settled here either.", "A charge of −2 isn't counted, since its last carriers may belong to the host, and stay near the defect only in so small a cell. But it may be a real state of the defect.", "With r²SCAN, VASP also relaxed the states that are stable or nearly so in a larger supercell, of 160 atoms whose images lie 13.9 Å apart, and corrected them likewise. That changed their energies by −0.01 eV at +1, +0.03 eV at 0, +0.10 eV at −1 and +0.04 eV at −2. DD-RSH-CAM wasn't run in that cell, and its energies at those charges are given the same changes.", "As the Fermi level rises through the gap, the defect's charge seems to go from +1 to 0, then −1, then −2. (+1/0) lies 6.11 eV above the valence-band top and 1.17 eV below the conduction-band bottom. (0/−1) isn't settled, and came out 6.32 eV above the valence-band top and 0.97 eV below the conduction-band bottom. (−1/−2) isn't settled, and came out 6.52 eV above the valence-band top and 0.77 eV below the conduction-band bottom.", "Counting from the valence-band top, the study from r²SCAN's energies, in HSE06's gap of 5.7 eV, has (+1/0) at 4.92 eV; (0/−1) at 5.16 eV. That puts (+1/0) 0.77 eV and (0/−1) 0.53 eV below HSE06's conduction-band bottom. Not all of that study's levels are settled.", "At a charge of +1, it has 6 O at 2.21 to 2.25 Å and 4 Sc at 2.49 Å. At a charge of 0, with one unpaired electron and 52% of the atoms' spin on one Sc, it has 6 O at 2.19 to 2.30 Å and 4 Sc at 2.54 Å. At a charge of −1, it has 6 O at 2.19 to 2.31 Å and 4 Sc at 2.56 Å. At a charge of −2, with one unpaired electron and 70% of the atoms' spin on three Sc, it has 6 O at 2.19 to 2.29 Å and 4 Sc at 2.57 Å.", "The defect's own relaxation in DD-RSH-CAM gained 0.01 eV at +1, 0.04 eV at 0, 0.03 eV at −1 and 0.67 eV at −2.", "At a charge of 0 the defect can capture a hole from the valence-band top, which frees 6.11 eV. The atoms then move, by 2.3 amu^½ Å in mass-weighted distance, and give 1.23 eV to phonons, so the emission peaks at 4.88 eV. Of that relaxation, 0.22 eV is the correction for the cell's size, mostly for the ions' polarisation beyond it. The motion and its forces are only those within the cell. By the forces that set off that motion, the phonons' mean energy is 62 meV, and so the Huang–Rhys factor is 20. That makes the band 0.65 eV wide at half its height in the cold, and 0.71 eV at 300 K. The two states' parabolas cross 4.8 eV up, which is the classical barrier to capture without light. Any error in DD-RSH-CAM's gap passes into these energies. Stiff modes rule the phonons' mean energy, so the Huang–Rhys factor is a lower bound. This hybrid's light wasn't checked against measurement.", "At a charge of −1 or −2 the defect has more electrons than its kind usually holds. The extra electrons may be trapped on the host's atoms beside it, and no run shows whether they would be lower if trapped far away.", "The functionals r²SCAN, HSE06 and DD-RSH-CAM agree that this defect can turn positive (a donor level), and that it is stable at a charge of +1 and 0. A level counts here however deep it is, and needn't dope the crystal. Further charges may be stable in each. The one level that can be compared is (+1/0): r²SCAN, HSE06 and DD-RSH-CAM put it 86%, 89% and 84% of the way up their gaps, and differ by 5% of the gap. These results aren't independent: each hybrid starts from r²SCAN's structures and spins and tries no other charge, and r²SCAN takes HSE06's band edges.", "Across a series of dopants between the atoms in this crystal, r²SCAN, HSE06 and DD-RSH-CAM mostly agree on the trend of the levels that all three give as values. Among 12 dopants, 86 pairs of those levels have the same charges and lie at least 5% of the gap apart in some functional, and all three put 81 of these pairs in the same order. That leaves out any level that one of them doesn't settle, on which they may agree less. On whether a dopant can turn positive, negative, both or neither anywhere in the gap, they agree for 13 of the 13 whose stable charges all three give.", "The remaining notes are on the crystal's structure and ground state.", "Only estimates put some other structures of this formula higher, so one may still be lower. They rest partly on a stored DFT result in ABINIT's r²SCAN, shifted by a fit to the scale of our DFT code's r²SCAN, and partly on a structure that a learned potential relaxed, and DFT didn't."]}, "run_times": {"this_property": ["Our DFT code, r²SCAN DFPT permittivity and Born charges with their ground state (40 atoms, 3×3×3 k-mesh, further k-points of its own for the field's response): 35 s on 16 vCPUs (AMD EPYC).", "Our DFT code, RPA@r²SCAN dielectric matrix at one q-point with its ground state (40 atoms, 1 k-point, 1,985 empty bands, 150 eV screening cutoff): 77 s on 16 vCPUs (Intel Xeon).", "Our DFT code, DD-RSH-CAM single point (40 atoms, 3×3×3 k-mesh): 1.9 min on 16 vCPUs (AMD EPYC).", "Our DFT code, DD-RSH-CAM's screened stand-in single point with band energies (40 atoms, 3×3×3 k-mesh, bands at 3 k-points): 4.7 min on 16 vCPUs (Intel Xeon).", "Our DFT code, r²SCAN single point (40 atoms, 3×3×3 k-mesh): 9 s on 4 vCPUs (AMD EPYC).", "Our DFT code, HSE06 single point with band energies (40 atoms, 3×3×3 k-mesh, bands at 3 k-points): 2.1 min on 16 vCPUs (AMD EPYC).", "Our DFT code, r²SCAN single point with band energies (40 atoms, 4×4×4 k-mesh, bands at 4 k-points): 6 s on 16 vCPUs (AMD EPYC).", "Our DFT code, r²SCAN DFPT Γ-point phonons, permittivity and Born charges with their ground state (40 atoms, 3×3×3 k-mesh, further k-points of its own for the field's response): 77 s on 16 vCPUs (AMD EPYC).", "pydefect, finite-size charge corrections, 29 runs: 2 to 3 s each on 4 vCPUs, summing to 75 s.", "Its runs, timed or not, include those on the perfect crystal, and the semilocal search for the defect's structures."]}}